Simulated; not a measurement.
{"formula": "CaSc2S4", "space_group": "Cmcm", "property": "elastic stiffness", "method": {"name": "r²SCAN, from the stresses under strains of about 1% with the atoms relaxed, at 0 K", "program": "dft", "known_error": "In our tests of r²SCAN on semiconductors and insulators without moments, the bulk modulus was typically 6% from the measured one (167 crystals), and the shear modulus 4%, mostly too high (57)."}, "notes": ["The constants are the independent ones, in Voigt's notation, with x along a and y in the plane of a and b.", "The first three moduli are a polycrystal's, as Hill's means of Reuss's and Voigt's bounds, and they give the sound speeds and the Debye temperature. The hydrostatic bulk modulus is a single crystal's, in the limit of zero pressure. The minimum conductivity is Cahill's estimate of what vibrations alone would carry in the same solid fully disordered, at high temperature, and isn't the crystal's.", "An elastically stable crystal can still have unstable vibrations.", "The remaining notes are on the crystal's structure and ground state.", "The gap in r²SCAN is typically 20 to 30% too narrow, by our tests."], "structure": {"cell": {"a": 3.73, "b": 12.241, "c": 12.747}, "sites": [["Ca", "4c", 0, 0.1123, 0.25], ["Sc", "8f", 0, 0.3657, 0.069], ["S", "4a", 0, 0, 0], ["S", "4c", 0, 0.4468, 0.25], ["S", "8f", 0, 0.2704, 0.6138]], "relaxed_in": "r²SCAN", "starting_structure": "a calculated one from the Alexandria database"}, "values": {"bulk_modulus_GPa": 77.7, "shear_modulus_GPa": 42.8, "young_modulus_GPa": 108, "poisson_ratio": 0.27, "elastically_stable": true, "elastic_constants_GPa": {"C11": 159, "C12": 44.9, "C13": 41.1, "C22": 128, "C23": 56.8, "C33": 128, "C44": 35.6, "C55": 36.0, "C66": 56.9}, "density_g_per_cm3": 2.95, "hydrostatic_bulk_modulus_GPa": 77.6, "bulk_modulus_bounds_GPa": [77.6, 77.9], "shear_modulus_bounds_GPa": [41.7, 43.9], "universal_anisotropy_index": 0.26, "bulk_over_shear_modulus": 1.82, "young_moduli_along_x_y_z_GPa": [139, 98.1, 99.4], "linear_compressibilities_along_x_y_z_per_TPa": [3.84, 4.4, 4.64], "longitudinal_sound_speed_km_per_s": 6.76, "transverse_sound_speed_km_per_s": 3.81, "mean_sound_speed_km_per_s": 4.24, "debye_temperature_K": 459, "minimum_lattice_thermal_conductivity_W_per_m_K": 1.1}, "ground_state": {"method": "r²SCAN", "program": "dft", "energy_above_hull_meV_per_atom": 10, "magnetic_order": "none"}, "notes_on_the_results": {"notes": ["The remaining notes are on the crystal's structure and ground state.", "The crystal lies 10 meV per atom above another structure of this formula, a measured one (COD 2106988) in space group Pnma."]}, "run_times": {"this_property": ["r²SCAN relaxation in a fixed cell for the elastic constants, 7 runs (14 atoms, 80 k-points): from 9 s (3 steps) to 15 s (5 steps) on 16 vCPUs (AMD EPYC), summing to 81 s."]}}